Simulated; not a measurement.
{"formula": "Na10SrSn12", "space_group": "I-43m", "property": "dielectric response", "method": {"name": "r²SCAN perturbation theory, at 0 K", "program": "dft", "known_error": "In our tests against measurements, in r²SCAN, electronic permittivities of main-group and closed-shell compounds were typically 4% too high (65 crystals), and static ones under 20 were 4% off (85, mostly measured at room temperature)."}, "notes": ["In our tests on crystals that have gaps under 1.5 eV and no Pb or Bi, the electronic permittivity was up to 40% off.", "The indices and the reflectance, at normal incidence, hold well below the gap and above the vibrations, and the polarisability is by Clausius and Mossotti's relation.", "Tensors have x along a and y in the plane of a and b, and a Born tensor is that of the atom at its site's listed position, with a row for each direction of the field. An element's sites are numbered in the structure's order.", "The listed frequencies are harmonic, at Γ and transverse, with each degenerate set given once. Stability away from Γ wasn't calculated.", "The static permittivity is for a cell that keeps its shape, so it leaves out any part from a piezoelectric strain.", "The values leave out spin–orbit coupling."], "caution": "Some of these results are doubtful; see the notes after them.", "structure": {"cell": {"a": 11.261}, "sites": [["Na", "8c", 0.1941, 0.1941, 0.1941], ["Na", "12d", 0.25, 0.5, 0], ["Sr", "2a", 0, 0, 0], ["Sn", "24g", 0.0917, 0.0917, 0.7202]], "relaxed_in": "r²SCAN", "starting_structure": "a measured one from the Crystallography Open Database"}, "values": {"static_permittivity": 17.4, "electronic_permittivity": 12.2, "ionic_permittivity": 5.24, "refractive_index": 3.49, "principal_refractive_indices": [3.492, 3.492, 3.492], "birefringence": 0.0, "reflectance_below_the_gap": 0.308, "electronic_polarisability_Å3_per_formula_unit": 134, "static_permittivity_tensor": [[17.4, 0, 0], [0, 17.4, 0], [0, 0, 17.4]], "electronic_permittivity_tensor": [[12.2, 0, 0], [0, 12.2, 0], [0, 0, 12.2]], "born_charges_e": [{"site": "Na1", "mean": 1.09, "tensor": [[1.09, 0.67, 0.67], [0.67, 1.09, 0.67], [0.67, 0.67, 1.09]]}, {"site": "Na2", "mean": 1.54, "tensor": [[1.19, 0, 0], [0, 1.71, 0.33], [0, -0.33, 1.71]]}, {"site": "Sr", "mean": -0.75}, {"site": "Sn", "mean": -1.07, "tensor": [[-0.71, -0.06, 0.21], [-0.06, -0.71, 0.21], [-0.17, -0.17, -1.79]]}], "infrared_active_frequencies_cm-1": [71, 86, 95, 105, 120, 133, 140, 150, 154, 168], "permittivity_that_each_adds": [0.04, 0.09, 1.85, 0.36, 0.03, 1.22, 0.05, 1.55, 0.01, 0.02], "other_optical_frequencies_cm-1": [26, 39, 52, 55, 84, 86, 89, 104, 111, 111, 111, 135, 135, 141, 141, 148, 165], "highest_polar_longitudinal_frequency_cm-1": 168}, "ground_state": {"method": "r²SCAN", "program": "dft", "energy_above_hull_meV_per_atom": 0, "magnetic_order": "none"}, "notes_on_the_results": {"notes": ["The k-mesh may be coarse for the vibrations. It wasn't refined further, since a small error in their forces would change the static permittivity by under 4%.", "The least direct gap is only 0.96 eV in r²SCAN, whose gaps are usually too narrow, so the electronic permittivity and the figures that grow with it may be too large. In our tests r²SCAN's ε∞ was 7% above measurement in GaAs, but 29% in Cu₂O, whose band edge has d states.", "Of the 5.24 that the ions add to the mean permittivity, 1.85 comes from the vibration at 95 cm⁻¹ (kinetic energy 75% Na and 21% Sn), 1.55 from that at 150 cm⁻¹ (90% Na) and 1.22 from that at 133 cm⁻¹ (77% Na and 23% Sn). The polar vibrations' mean frequency, weighted by what each adds and taken over inverse squares, is 115 cm⁻¹.", "The lowest optical vibration's kinetic energy is 97% Sn, and the highest one's 71% Sn, 16% Na and 13% Sr.", "The remaining notes are on the crystal's structure and ground state.", "At its size, the gap in r²SCAN is typically 20 to 40% too narrow, by our tests, and can be under half the real one."]}, "run_times": {"this_property": ["r²SCAN DFPT Γ-point phonons, permittivity and Born charges with their ground state (23 atoms, 32 k-points, 108-point k-mesh for the density and further k-points of its own for the field's response): 2.3 min on 16 vCPUs (AMD EPYC)."]}}